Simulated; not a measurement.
{"layers_of": "iPr-amd", "formula": "C8H17N2", "series": "Only the coverage changes.", "abbreviations": {"iPr-amd": "N,N'-diisopropylacetamidinate, C8H17N2"}, "face": "NiSi₂(111)", "about": "Part of a network of reactions for the thermal atomic layer deposition of NiSi2 on itself. The slab was cut from the crystal at rev-vdW-DF2's lattice (a = 5.437 Å), and is 10.9 Å thick, with its lowest 50% of atoms held and Si outermost. In rev-vdW-DF2 it had the lowest surface energy of 18 endings of 9 low-index faces that aren't polar, each in its smallest cell, at chemical potentials midway between those of the film's equilibria with its two neighbouring solids. In rev-vdW-DF2's tests of this slab with Cl, CO and an adatom, a finer k-mesh than the energies' moved an energy of adsorption by up to 0.02 eV (2.5%), a wider cell (where the site was the same) by 0.009 eV (1.1%), and more held layers by 0.01 eV (1.2%), where the percentages are of those energies' mean size.", "method": "Plane-wave PAW DFT in our DFT code. rev-vdW-DF2 made the structures and vibrations, from starts that learned potentials proposed, and r²SCAN+rVV10, optB88-vdW and RPBE are single points on those structures. optB88-vdW is close kin to rev-vdW-DF2, so their agreement shows little. RPBE has no dispersion, so it binds large fragments too weakly, to the slab and to each other. A star marks what is adsorbed. Energies are electronic, with no zero-point energy unless they say so. PET-MAD ran with D3 dispersion. The slab is Ni48Si96, with its lowest 72 atoms held, in a cell of 1.54 nm² by 30 Å, with a dipole correction. Its k-mesh is 2×2 shifted for structures and 2×2 shifted for energies, which are extrapolated from a Gaussian smearing of 0.2 eV. Each energy had a search for lower electronic states. rev-vdW-DF2's also tested for a magnet, and the other methods have spin only where it found one. Each layer is the lowest that was found with every copy whole and touching the slab, and with no atom of the slab over about 1.8 Å from its site. It has to repeat with the cell, so an order that doesn't fit is missed. Copies may not come within bonding distance, of about 1.25 single bonds, except by metal, Si or B atoms, or as bare P. Nothing here tests a layer against breaking up, or against a compound of the film. The cell holds only a few copies, and some counts can't pack evenly in it. So where the binding jumps, and by how much, depends on the cell as well as on the ligand. ", "known_errors": ["Against 9 binding energies of H, O and small molecules on Ru, Rh and Ir, derived from measurements, the mean absolute error was 0.33 eV (29% of the mean size) in rev-vdW-DF2, 0.49 (43%) in r²SCAN+rVV10, 0.33 (29%) in optB88-vdW and 0.29 (25%) in RPBE. In rev-vdW-DF2, all of them were too strong. RPBE's error is mostly that of NH₃ and two alkanes, which it binds too weakly or not at all. In rev-vdW-DF2, 7 differences between them of over 0.2 eV (0.61 on average) were 25% off, and 100% had the right sign. So rev-vdW-DF2 missed our pass mark (0.2 eV and 25%, with differences under 50% off and 85% right in sign). Trends between faces are barely tested. No measured case had a halogen, a precursor or a large ligand, or was on Mo or a compound.", "Against the 7 densest layers seen in vacuum on Ru and Rh, the mean absolute error was 0.10 of a layer (17% of the mean size) in rev-vdW-DF2, 0.14 (23%) in r²SCAN+rVV10, 0.10 (17%) in optB88-vdW and 0.08 (14%) in RPBE. Ours end where one more molecule binds by under 30 kT, partly at assumed temperatures, and Cl's and Br's were 56% and 31% too dense in rev-vdW-DF2, though slow sticking may limit the measured ones. Against 2 measured falls of binding with coverage on Ru, the mean absolute error was 0.18 eV (41% of the mean size) in rev-vdW-DF2, 0.15 (34%) in r²SCAN+rVV10, 0.18 (40%) in optB88-vdW and 0.07 (16%) in RPBE. So rev-vdW-DF2 met our pass mark (20% in the layers, and 0.2 eV and 50% in the falls). No measured case was of a large ligand, or on Mo or a compound.", "For 42 random fragments and faces, a search twice as long from another seed differed by 0.010 eV a copy on average over 216 counts (4% of their mean change with coverage), and 0.24 at worst, where no atom of the slab had moved by over 0.8 Å. Where one had, it was 0.037 eV a copy on average over 69 counts (11% of their mean change with coverage), and 0.23 at worst.", "In 54 random cases with no spin in the narrower cells, VASP's r²SCAN+rVV10 gave the changes in a copy's mean energy with coverage within 0.011 eV of this program's on average (2.4% of their mean size), and 0.05 eV at worst."], "search": "At each count the learned potential PET-MAD began 80 to 96 relaxations, of ordered and random arrangements and of changes to the lowest. Another learned potential also ranked the lowest, with short anneals. DFT relaxed up to 5 of each count, and a lower one may exist.", "reaction": "8 CH4(g) + 2 NH3(g) → iPr-amd* + 10.5 H2(g)", "how_to_read": "A further copy's energy is the mean for those added since the row before. Structures have z from the clean slab's highest atom, and leave out H. Distances between copies leave out H.", "clean_face_in_rev-vdW-DF2": {"sides_Å": [[13.32, 0.0], [-6.66, 11.53]], "repeats_of_its_smallest_cell": 12, "work_function_eV": 4.74, "highest_atoms_Å": "Si -1.11 9.62 -1.45; Si -1.11 5.77 -1.45; Si 2.22 7.70 -1.45; Si 5.55 9.62 -1.45; Si 2.22 3.85 -1.45; Si 5.55 5.77 -1.45; Si 8.88 7.69 -1.45; Si 2.22 0.01 -1.45; Si 5.55 1.93 -1.45; Si 8.88 3.85 -1.45; Si 8.88 0.01 -1.45; Si 12.21 1.93 -1.45; Ni -2.22 7.69 -0.73; Ni 11.10 3.85 -0.73; Ni 1.11 5.77 -0.73; Ni 4.44 7.69 -0.73; Ni 1.11 1.93 -0.73; Ni 4.44 3.85 -0.73; Ni 7.77 5.77 -0.73; Ni 7.77 9.62 -0.73; Ni 4.44 0.01 -0.73; Ni 7.77 1.93 -0.73; Ni 1.11 9.62 -0.73; Ni 11.10 0.01 -0.73; Si -3.33 9.62 0.00; Si -3.33 5.77 0.00; Si 0.00 7.70 0.00; Si 3.33 9.62 0.00; Si 0.00 3.85 0.00; Si 3.33 5.77 0.00; Si 6.66 7.69 0.00; Si 0.00 0.00 0.00; Si 3.33 1.93 0.00; Si 6.66 3.85 0.00; Si 6.66 0.01 0.00; Si 9.99 1.93 0.00"}, "layers": [{"copies": 1, "per_nm²": 0.7, "each_further_copy_eV": {"rev-vdW-DF2": 5.37, "r²SCAN+rVV10": 6.15, "optB88-vdW": 5.15, "RPBE": 8.51, "range": "3.36 eV, 53% of their mean size (1.00 eV without RPBE)", "signs": "agree"}, "in_rev-vdW-DF2": {"copies_by_their_bonds": {"N to 1 Si (×2)": 1}, "bonds_to_the_slab_Å": {"N–Si": "1.86"}, "mean_bader_charge_e": -0.87, "work_function_eV": 3.63, "largest_move_of_a_slab_atom_Å": 0.23, "structure_Å": "C 3.74 3.85 3.91; C 3.34 3.85 2.46; N 3.21 5.05 1.84; C 2.98 6.33 2.61; C 4.21 6.91 3.32; C 1.69 6.31 3.44; N 3.22 2.65 1.84; C 3.01 1.37 2.61; C 4.24 0.82 3.33; C 1.71 1.37 3.43"}}, {"copies": 2, "per_nm²": 1.3, "each_further_copy_eV": {"rev-vdW-DF2": 5.37, "r²SCAN+rVV10": 6.16, "optB88-vdW": 5.08, "RPBE": 8.74, "range": "3.66 eV, 58% of their mean size (1.08 eV without RPBE)", "signs": "agree"}, "mean_of_all_copies_eV": {"rev-vdW-DF2": 5.37, "r²SCAN+rVV10": 6.15, "optB88-vdW": 5.11, "RPBE": 8.62}, "in_rev-vdW-DF2": {"copies_by_their_bonds": {"N to 1 Si (×2)": 2}, "bonds_to_the_slab_Å": {"N–Si": "1.87"}, "to_the_nearest_other_copy_Å": "4.20", "mean_bader_charge_e": -0.92, "work_function_eV": 3.01, "largest_move_of_a_slab_atom_Å": 0.22, "structure_Å": "C 7.10 9.62 3.90; C 6.66 9.62 2.45; N 6.51 10.81 1.84; C 6.23 12.08 2.61; C 7.43 12.71 3.32; C 4.95 11.99 3.43; N 6.54 8.42 1.84; C 6.31 7.14 2.61; C 7.53 6.55 3.31; C 5.03 7.19 3.45; C 0.43 9.63 3.90; C 0.00 9.62 2.45; N -0.14 10.82 1.84; C -0.42 12.08 2.61; C 0.78 12.71 3.32; C -1.71 12.00 3.43; N -0.12 8.42 1.84; C -0.35 7.15 2.61; C 0.87 6.55 3.31; C -1.64 7.19 3.45"}}, {"copies": 3, "per_nm²": 2.0, "each_further_copy_eV": {"rev-vdW-DF2": 6.5, "r²SCAN+rVV10": 7.24, "optB88-vdW": 6.12, "RPBE": 11.59, "range": "5.47 eV, 70% of their mean size (1.12 eV without RPBE)", "signs": "agree"}, "mean_of_all_copies_eV": {"rev-vdW-DF2": 5.75, "r²SCAN+rVV10": 6.52, "optB88-vdW": 5.45, "RPBE": 9.61}, "in_rev-vdW-DF2": {"copies_by_their_bonds": {"N to 1 Si (×2)": 3}, "bonds_to_the_slab_Å": {"N–Si": "1.89 to 1.92"}, "to_the_nearest_other_copy_Å": "3.19", "mean_bader_charge_e": -0.93, "work_function_eV": 2.57, "largest_move_of_a_slab_atom_Å": 0.31, "structure_Å": "C 2.38 11.41 3.99; C 2.72 11.46 2.51; N 2.86 12.67 1.94; C 2.59 13.93 2.69; C 3.72 14.35 3.63; C 1.20 14.06 3.30; N 2.84 10.27 1.88; C 2.44 8.98 2.54; C 3.56 8.36 3.38; C 1.06 8.98 3.20; C -1.30 5.71 3.98; C -1.43 5.39 2.51; N -2.52 5.88 1.87; C -3.43 6.87 2.54; C -2.73 8.07 3.20; C -4.53 6.22 3.38; N -0.45 4.67 1.93; C 0.79 4.27 2.69; C 1.59 5.41 3.29; C 0.58 3.08 3.62; C 2.27 0.21 3.99; C 2.06 0.48 2.51; N 0.94 -0.01 1.93; C -0.02 -0.87 2.69; C 0.57 -2.14 3.30; C -0.95 -0.10 3.62; N 3.02 1.18 1.88; C 4.34 1.48 2.54; C 5.03 0.27 3.20; C 4.32 2.75 3.38"}}, {"copies": 4, "per_nm²": 2.6, "each_further_copy_eV": {"rev-vdW-DF2": 6.91, "r²SCAN+rVV10": 8.03, "optB88-vdW": 6.44, "RPBE": 8.44, "range": "2.00 eV, 27% of their mean size (1.59 eV without RPBE)", "signs": "agree"}, "mean_of_all_copies_eV": {"rev-vdW-DF2": 6.04, "r²SCAN+rVV10": 6.9, "optB88-vdW": 5.7, "RPBE": 9.32}, "in_rev-vdW-DF2": {"copies_by_their_bonds": {"N to 1 Si": 4}, "bonds_to_the_slab_Å": {"N–Si": "1.80 to 1.81"}, "to_the_nearest_other_copy_Å": "3.40 to 3.41", "mean_bader_charge_e": -0.76, "work_function_eV": 4.53, "largest_move_of_a_slab_atom_Å": 0.32, "structure_Å": "C -1.25 5.54 2.58; C -2.69 5.52 3.01; N -3.08 5.26 4.21; C -2.10 5.00 5.27; C -2.73 4.02 6.27; C -1.73 6.32 5.96; N -3.63 5.90 2.04; C -4.92 6.44 2.55; C -4.73 7.63 3.49; C -5.87 5.39 3.12; C 7.54 2.01 2.81; C 7.25 0.58 3.13; N 6.80 -0.26 2.10; C 6.37 -1.63 2.51; C 5.22 -1.66 3.52; C 7.54 -2.52 2.95; N 7.36 0.09 4.32; C 7.79 0.92 5.44; C 8.61 0.06 6.39; C 6.55 1.49 6.14; C 2.08 -0.23 2.58; C 0.64 -0.25 3.01; N 0.25 -0.50 4.21; C 1.23 -0.76 5.27; C 0.60 -1.73 6.27; C 1.61 0.56 5.95; N -0.30 0.13 2.04; C -1.59 0.68 2.55; C -1.40 1.87 3.48; C -2.54 -0.36 3.12; C 4.23 7.78 2.80; C 3.93 6.35 3.13; N 3.47 5.52 2.10; C 3.04 4.15 2.51; C 1.89 4.13 3.52; C 4.20 3.25 2.96; N 4.04 5.86 4.32; C 4.48 6.69 5.43; C 5.30 5.83 6.39; C 3.25 7.27 6.14"}}], "denser_layers": "With 5 copies PET-MAD's relaxations left no such layer: two copies came within bonding distance (29 starts); one of the slab's atoms left its site (3 starts). DFT didn't try that count. So the last row is where the search ended, and a real layer may saturate before or after it.", "whether_the_methods_agree_on_further_copies": {"margin_eV": 0.05, "on_each_member's_sign": {"agree": 4, "disagree": 0}, "on_each_pair's_order": {"agree": 2, "disagree": 4}}, "run_times": ["a search for a fragment's layers with the learned potential PET-MAD (306 atoms): 11,184 s on 16 vCPUs (AMD EPYC).", "anneals by molecular dynamics, and relaxations with a learned potential, and not DFT, 4 runs (171 to 252 atoms): 133 to 147 s each on one shared H100.", "relaxations with a learned potential, and not DFT, 4 runs (171 to 252 atoms): 3 to 6 s each on one shared H100.", "rev-vdW-DF2 relaxation of a slab in our DFT code, 17 runs (144 to 252 atoms): 56 to 701 s each on 16 vCPUs (AMD EPYC).", "rev-vdW-DF2 single point on a slab in our DFT code, with a search for lower electronic states, 6 runs (144 to 252 atoms): 43 to 725 s each on 16 vCPUs (AMD EPYC, Intel Xeon).", "r²SCAN+rVV10 single point on a slab in our DFT code, with a search for lower electronic states, 5 runs (144 to 252 atoms): 219 to 386 s each on 16 vCPUs (AMD EPYC).", "optB88-vdW single point on a slab in our DFT code, with a search for lower electronic states, 5 runs (144 to 252 atoms): 49 to 98 s each on 16 vCPUs (AMD EPYC).", "RPBE single point on a slab in our DFT code, with a search for lower electronic states, 5 runs (144 to 252 atoms): 35 to 73 s each on 16 vCPUs (AMD EPYC)."]}